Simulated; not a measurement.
{"material": "CoPt on 4H-SiC(0001)", "family": "contacts to silicon carbide", "design": {"semiconductor": "4H-SiC", "face": "(0001)", "contact": "CoPt"}, "name": "CoPt on 4H-SiC(0001)", "semiconductor": "4H-SiC", "semiconductor_face": "(0001)", "contact": "CoPt", "contact_structure": "relaxed from COD 1525472", "contact_space_group": "P4/mmm", "spin": "collinear, started from parallel moments", "terminating_element": null, "segregated_element": null, "method": "Periodic cells of alternating semiconductor and contact, each with two interfaces and its own orientation of the contact, which takes the strain. The learned potential PET-MAD chose each cell's endings and arrangement. Our DFT code then relaxed all but the semiconductor's middle in r²SCAN (PAW, 480 eV). A barrier joins r²SCAN's Fermi level to the bulk's HSE06 band edges through the electrostatic potential in that middle, with spin–orbit coupling in the valence edge. It is the named face's, and the interface energy is the mean of that face's and the opposite one's. The interface energy is against the bulk semiconductor and the strained contact, whose strain energy is r²SCAN's, at the chemical potentials given, which are in the middle of any range that is left free, and against the pure element for any added atoms. What any stress in that crystal adds to their difference is taken out. The comparison with measurements doesn't test that strain energy. The interface energy with no reservoir has each cell at the potentials that favour it least, of those that the two crystals allow. A relaxation has settled once its forces are under 0.12 eV/Å and the next step promises under 0.03 eV, or once they are under 0.35 eV/Å and two steps have gained under 0.03 eV.", "check_against_measurements": {"summary": "This method failed its comparison with measurements on such contacts. Against 8 published barriers of cleanly laid or reacted contacts on bare 6H-SiC, it was 0.39 eV off (root mean square), and 0.18 eV too high on average. Seven more, on oxygen-covered 3C-SiC, were 0.71 eV too low. Over all 15, the difference between two contacts was 0.51 eV off, which is worse than the 0.41 eV of predicting none, and had the right sign in only 12 of 23 pairs that differ by 0.2 eV or more. Most compounds, and interface energies, are unchecked. The calculated gaps are 0.11 to 0.14 eV under the measured ones in Hara's thesis (Kyoto University). So these values are this method's, and aren't known to be a real contact's.", "properties": {}}, "notes": ["on this polar face the barrier is rough, as the potential's slope in the semiconductor's middle is followed in a straight line to the face", "every interface is clean and at 0 K; the search lets the outer 3 to 4 Å of each crystal mix, which for a reactive metal can take up most or all of the contact, as that may be only 11 Å thick", "the search is short and can miss the lowest arrangement, and the barriers have no image lowering or band bending", "the k-mesh is shifted to leave out the zone's centre, so states at a band's very edge aren't sampled; a negative barrier means that the Fermi level lies in the band, and its size is rough", "VASP supplied the band edges' small steps from the k-mesh to the true extrema, and the spin–orbit shift", "the search could add or remove outer atoms, so the element that meets the contact needn't be the one that usually ends this face"], "electron_barrier_eV": 1.81, "hole_barrier_eV": 1.32, "hse06_band_gap_eV": 3.14, "interface_energy_J_per_m2": 0.69, "interface_energy_with_no_reservoir_J_per_m2": 1.21, "values_are": "means over the cells", "cells_without_a_result": 0, "barrier_standard_error_eV": 0.14, "barrier_standard_error_is": "from the 0.27 eV by which such a contact's cells usually scatter", "chemical_potentials_against_the_elements_eV": {"Si": -0.36, "C": -0.36, "Co": -0.15, "Pt": -0.15}, "cells": [{"contact_face": "(101)", "contact_strains_percent": [0.5, -0.4], "area_angstrom2": 24.6, "formula": "C24Co12Pt14Si29", "electron_barrier_eV": 1.81, "hole_barrier_eV": 1.33, "interface_energy_J_per_m2": 0.38, "rough_electron_barrier_at_the_opposite_face_eV": 1.07, "k_mesh": [6, 6, 1], "largest_force_eV_per_angstrom": 0.11, "relaxation_settled": true, "thickest_mixed_layer_angstrom": 1.0, "contact_atoms": 26, "contact_atoms_over_3.6_angstrom_from_the_semiconductors": 12, "structure_from_the_learned_potential": {"lattice_angstrom": [[0.0, 5.327, 0.0], [-4.614, -2.664, 0.0], [0.493, -0.093, 37.206]], "species": ["Co", "Pt", "Pt", "Co", "Si", "Pt", "Pt", "Co", "Si", "Si", "Si", "C", "C", "C", "Si", "Si", "Si", "C", "C", "C", "Si", "Si", "Si", "C", "C", "C", "Si", "Si", "Si", "C", "C", "C", "Si", "Si", "Si", "C", "C", "C", "Si", "Si", "Si", "C", "C", "C", "Si", "Si", "Si", "C", "C", "C", "Si", "Si", "Si", "C", "C", "C", "Si", "Si", "Si", "Co", "Pt", "Pt", "Si", "Pt", "Pt", "Co", "Co", "Pt", "Pt", "Co", "Co", "Pt", "Pt", "Co", "Co", "Pt", "Pt", "Co", "Co"], "cartesian_positions_angstrom": [[-3.998, -0.611, -13.809], [-1.608, 3.229, -13.835], [-3.983, 1.921, -13.716], [-1.657, 0.615, -13.69], [-3.217, -1.821, -12.14], [-3.039, 0.412, -11.344], [-1.178, 2.501, -11.203], [-0.32, 5.119, -11.171], [-3.139, 2.129, -9.752], [-1.781, -0.989, -9.73], [-4.323, -1.133, -9.721], [-3.075, 1.786, -7.888], [-4.601, -0.9, -7.868], [-1.55, -0.892, -7.861], [-4.612, 0.886, -7.269], [-1.539, 0.89, -7.262], [-3.073, 3.549, -7.197], [-1.54, 0.889, -5.365], [-3.076, -1.778, -5.328], [-4.612, 0.887, -5.368], [-4.618, -0.886, -4.72], [-1.534, 4.441, -4.721], [-3.076, 1.771, -4.718], [-4.614, -0.888, -2.836], [-1.538, 4.44, -2.836], [-3.076, 1.776, -2.836], [-3.076, 0.0, -2.205], [0.0, 0.0, -2.205], [-1.538, 2.664, -2.205], [-3.076, 0.0, -0.312], [0.0, 0.0, -0.312], [-1.538, 2.664, -0.312], [-4.614, -0.888, 0.312], [-1.538, 4.44, 0.312], [-3.076, 1.776, 0.312], [-4.614, -0.888, 2.199], [-1.538, 4.44, 2.199], [-3.076, 1.776, 2.199], [-1.538, 0.888, 2.83], [-3.076, -1.776, 2.83], [-4.614, 0.888, 2.83], [-1.537, 0.89, 4.723], [-3.075, -1.774, 4.725], [-4.613, 0.889, 4.723], [-4.613, -0.887, 5.353], [-1.536, 4.442, 5.349], [-3.076, 1.776, 5.352], [-3.077, 1.775, 7.238], [-1.534, 4.444, 7.232], [-4.615, -0.885, 7.24], [-3.07, -0.004, 7.872], [-1.544, 2.672, 7.87], [-4.612, 2.666, 7.879], [-3.064, -0.013, 9.763], [-1.555, 2.683, 9.756], [-4.596, 2.674, 9.779], [-1.511, 4.452, 10.469], [-4.632, -0.862, 10.392], [-3.069, 1.754, 10.409], [-0.932, 4.725, 12.698], [-4.997, -0.55, 12.682], [-3.003, 1.287, 12.734], [-2.875, 3.631, 13.022], [-2.187, -0.362, 14.968], [-4.45, -1.83, 14.983], [-2.037, 2.254, 14.992], [-4.494, 0.857, 14.971], [-3.61, 2.119, 17.086], [-1.32, 3.475, 17.09], [-3.628, -0.54, 17.102], [-1.298, 0.791, 17.144], [-2.802, 0.724, 19.19], [-5.114, -0.603, 19.207], [-2.81, 3.389, 19.213], [-5.111, 2.065, 19.209], [-1.997, -0.672, 21.322], [-4.32, -1.992, 21.354], [-2.037, 1.979, 21.282], [-4.3, 0.706, 21.232]]}, "structure_relaxed_in_r2scan": {"lattice_angstrom": [[0.0, 5.327, 0.0], [-4.614, -2.664, 0.0], [0.411, 0.114, 37.547]], "species": ["Co", "Pt", "Pt", "Co", "Si", "Pt", "Pt", "Co", "Si", "Si", "Si", "C", "C", "C", "Si", "Si", "Si", "C", "C", "C", "Si", "Si", "Si", "C", "C", "C", "Si", "Si", "Si", "C", "C", "C", "Si", "Si", "Si", "C", "C", "C", "Si", "Si", "Si", "C", "C", "C", "Si", "Si", "Si", "C", "C", "C", "Si", "Si", "Si", "C", "C", "C", "Si", "Si", "Si", "Co", "Pt", "Pt", "Si", "Pt", "Pt", "Co", "Co", "Pt", "Pt", "Co", "Co", "Pt", "Pt", "Co", "Co", "Pt", "Pt", "Co", "Co"], "cartesian_positions_angstrom": [[-4.008, -0.57, -13.923], [-1.632, 3.32, -13.894], [-3.981, 1.957, -13.78], [-1.624, 0.712, -13.665], [-3.224, -1.835, -12.181], [-3.058, 0.406, -11.337], [-1.177, 2.502, -11.221], [-0.334, 5.103, -11.169], [-3.123, 2.149, -9.742], [-1.813, -1.008, -9.724], [-4.321, -1.145, -9.721], [-3.073, 1.789, -7.883], [-4.602, -0.898, -7.868], [-1.552, -0.89, -7.86], [-4.612, 0.888, -7.272], [-1.538, 0.891, -7.262], [-3.075, 3.551, -7.192], [-1.54, 0.889, -5.36], [-3.077, -1.778, -5.323], [-4.613, 0.887, -5.366], [-4.618, -0.886, -4.722], [-1.534, 4.441, -4.722], [-3.077, 1.77, -4.72], [-4.614, -0.888, -2.836], [-1.538, 4.44, -2.836], [-3.076, 1.776, -2.836], [-3.076, 0.0, -2.205], [0.0, 0.0, -2.205], [-1.538, 2.664, -2.205], [-3.076, 0.0, -0.312], [0.0, 0.0, -0.312], [-1.538, 2.664, -0.312], [-4.614, -0.888, 0.312], [-1.538, 4.44, 0.312], [-3.076, 1.776, 0.312], [-4.614, -0.888, 2.199], [-1.538, 4.44, 2.199], [-3.076, 1.776, 2.199], [-1.538, 0.888, 2.83], [-3.076, -1.776, 2.83], [-4.614, 0.888, 2.83], [-1.541, 0.88, 4.719], [-3.078, -1.784, 4.721], [-4.617, 0.878, 4.718], [-4.617, -0.899, 5.348], [-1.539, 4.431, 5.345], [-3.081, 1.765, 5.344], [-3.084, 1.756, 7.228], [-1.539, 4.424, 7.227], [-4.62, -0.906, 7.234], [-3.076, -0.023, 7.861], [-1.552, 2.648, 7.856], [-4.616, 2.644, 7.87], [-3.075, -0.037, 9.749], [-1.564, 2.644, 9.739], [-4.607, 2.644, 9.781], [-1.536, 4.407, 10.406], [-4.636, -0.887, 10.383], [-3.074, 1.726, 10.419], [-0.845, 4.788, 12.69], [-4.9, -0.508, 12.676], [-2.895, 1.337, 12.759], [-2.839, 3.686, 12.997], [-2.097, -0.425, 14.991], [-4.34, -1.92, 14.955], [-1.9, 2.184, 15.086], [-4.436, 0.778, 15.017], [-3.576, 2.121, 17.153], [-1.305, 3.52, 17.215], [-3.63, -0.543, 17.164], [-1.245, 0.819, 17.185], [-2.802, 0.792, 19.32], [-5.121, -0.523, 19.364], [-2.837, 3.454, 19.371], [-5.109, 2.148, 19.36], [-2.059, -0.5, 21.525], [-4.382, -1.837, 21.584], [-2.083, 2.163, 21.507], [-4.342, 0.866, 21.443]]}}, {"contact_face": "(001)", "contact_strains_percent": [-0.4, -4.2], "area_angstrom2": 41.0, "formula": "C45Co24Pt23Si51", "electron_barrier_eV": 1.82, "hole_barrier_eV": 1.32, "interface_energy_J_per_m2": 0.71, "rough_electron_barrier_at_the_opposite_face_eV": 1.11, "k_mesh": [6, 4, 1], "largest_force_eV_per_angstrom": 0.044, "relaxation_settled": true, "thickest_mixed_layer_angstrom": 0.3, "contact_atoms": 47, "contact_atoms_over_3.6_angstrom_from_the_semiconductors": 26, "structure_from_the_learned_potential": {"lattice_angstrom": [[0.0, 5.327, 0.0], [-7.689, -2.664, 0.0], [-2.042, -0.927, 39.209]], "species": ["Pt", "Pt", "Pt", "Pt", "Pt", "Pt", "Co", "Co", "Co", "Co", "Co", "Co", "Si", "Si", "Si", "Si", "Si", "C", "C", "C", "C", "C", "Si", "Si", "Si", "Si", "Si", "C", "C", "C", "C", "C", "Si", "Si", "Si", "Si", "Si", "C", "C", "C", "C", "C", "Si", "Si", "Si", "Si", "Si", "C", "C", "C", "C", "C", "Si", "Si", "Si", "Si", "Si", "C", "C", "C", "C", "C", "Si", "Si", "Si", "Si", "Si", "C", "C", "C", "C", "C", "Si", "Si", "Si", "Si", "Si", "C", "C", "C", "C", "C", "Si", "Si", "Si", "Si", "Si", "C", "C", "C", "C", "C", "Si", "Si", "Si", "Si", "Si", "C", "C", "C", "C", "C", "Si", "Si", "Si", "Si", "Si", "Pt", "Pt", "Pt", "Pt", "Pt", "Si", "Co", "Co", "Co", "Co", "Co", "Co", "Pt", "Pt", "Pt", "Pt", "Pt", "Pt", "Co", "Co", "Co", "Co", "Co", "Co", "Pt", "Pt", "Pt", "Pt", "Pt", "Pt", "Co", "Co", "Co", "Co", "Co", "Co"], "cartesian_positions_angstrom": [[-0.003, 0.009, -15.568], [-5.126, 2.67, -15.525], [-2.568, 0.006, -15.526], [-2.571, 2.668, -15.473], [-5.124, 0.005, -15.474], [-0.003, 2.67, -15.472], [-6.422, 1.422, -13.641], [-1.276, 4.086, -13.64], [-6.423, -1.417, -13.621], [-1.276, 1.246, -13.62], [-3.854, 1.336, -13.513], [-3.843, -1.326, -13.513], [-7.692, 2.648, -12.267], [-5.55, 0.02, -12.269], [-2.142, 2.683, -12.267], [-2.692, 0.015, -12.237], [-5.002, 2.679, -12.237], [-6.074, 0.006, -10.416], [-1.619, 2.671, -10.415], [-7.692, 2.645, -10.388], [-4.672, 2.664, -10.366], [-3.021, 0.001, -10.366], [-7.691, -0.874, -9.867], [-3.11, 1.77, -9.744], [-4.582, -0.895, -9.744], [-6.164, 1.761, -9.736], [-1.53, 4.425, -9.735], [-7.69, -0.88, -7.937], [-3.088, 1.775, -7.865], [-4.604, -0.888, -7.865], [-6.16, 1.766, -7.862], [-1.533, 4.43, -7.861], [-1.532, 0.89, -7.258], [-6.158, -1.774, -7.258], [-7.69, 0.876, -7.238], [-4.617, 0.885, -7.226], [-3.074, 3.549, -7.227], [-1.534, 0.89, -5.36], [-6.155, -1.774, -5.36], [-7.689, 0.882, -5.349], [-3.075, 3.55, -5.342], [-4.614, 0.886, -5.342], [-7.689, -0.89, -4.723], [-4.616, -0.89, -4.723], [-6.153, 1.777, -4.725], [-1.536, 4.441, -4.725], [-3.073, 1.774, -4.723], [-7.69, -0.888, -2.836], [-4.614, -0.888, -2.836], [-6.152, 1.776, -2.836], [-1.538, 4.44, -2.836], [-3.076, 1.776, -2.836], [-6.152, 0.0, -2.205], [-3.076, 0.0, -2.205], [-4.614, 2.664, -2.205], [0.0, 0.0, -2.205], [-1.538, 2.664, -2.205], [-6.152, 0.0, -0.312], [-3.076, 0.0, -0.312], [-4.614, 2.664, -0.312], [0.0, 0.0, -0.312], [-1.538, 2.664, -0.312], [-7.69, -0.888, 0.312], [-4.614, -0.888, 0.312], [-6.152, 1.776, 0.312], [-1.538, 4.44, 0.312], [-3.076, 1.776, 0.312], [-7.69, -0.888, 2.199], [-4.614, -0.888, 2.199], [-6.152, 1.776, 2.199], [-1.538, 4.44, 2.199], [-3.076, 1.776, 2.199], [-1.538, 0.888, 2.83], [-6.152, -1.776, 2.83], [-7.69, 0.888, 2.83], [-3.076, 3.552, 2.83], [-4.614, 0.888, 2.83], [-1.539, 0.892, 4.723], [-6.149, -1.777, 4.723], [-7.687, 0.892, 4.723], [-3.076, 3.55, 4.723], [-4.613, 0.885, 4.727], [-7.687, -0.886, 5.345], [-4.613, -0.893, 5.356], [-6.148, 1.777, 5.355], [-1.539, 4.442, 5.345], [-3.078, 1.777, 5.355], [-1.54, 4.444, 7.227], [-7.686, -0.884, 7.227], [-4.613, -0.896, 7.247], [-3.077, 1.78, 7.246], [-6.149, 1.78, 7.246], [-1.53, 2.67, 7.861], [-0.007, 0.006, 7.861], [-6.15, 0.0, 7.868], [-3.077, 0.0, 7.868], [-4.614, 2.658, 7.904], [-1.51, 2.675, 9.748], [-0.028, 0.011, 9.749], [-6.145, -0.0, 9.755], [-3.083, -0.0, 9.755], [-4.614, 2.641, 9.84], [-3.015, 1.764, 10.415], [-6.21, 1.765, 10.417], [-7.671, -0.887, 10.421], [-1.556, 4.44, 10.421], [-4.614, -0.881, 10.44], [-2.277, 1.749, 12.681], [-6.938, 1.749, 12.686], [-7.262, -0.914, 12.736], [-1.954, 4.413, 12.738], [-4.608, -0.874, 12.79], [-4.605, 1.716, 13.162], [-0.762, 0.41, 14.598], [-0.766, 3.075, 14.598], [-5.876, 3.098, 14.632], [-3.338, 3.099, 14.634], [-3.326, 0.391, 14.655], [-5.889, 0.39, 14.655], [-2.049, 1.743, 16.433], [-4.608, 1.745, 16.461], [-7.168, 1.744, 16.432], [-2.026, 4.404, 16.464], [-4.608, -0.921, 16.444], [-7.192, -0.923, 16.461], [-3.324, 3.076, 18.262], [-5.892, 3.075, 18.26], [-0.765, 0.41, 18.265], [-3.324, 0.412, 18.263], [-5.892, 0.413, 18.261], [-0.763, 3.077, 18.265], [-2.045, 1.745, 20.084], [-4.612, 1.744, 20.073], [-7.172, 1.744, 20.089], [-2.044, 4.408, 20.088], [-4.607, -0.92, 20.079], [-7.168, -0.92, 20.07], [-3.335, 3.051, 21.894], [-5.888, 3.075, 21.905], [-0.754, 0.437, 21.895], [-3.336, 0.436, 21.894], [-5.889, 0.41, 21.905], [-0.754, 3.05, 21.895]]}, "structure_relaxed_in_r2scan": {"lattice_angstrom": [[0.0, 5.327, 0.0], [-7.689, -2.664, 0.0], [-2.044, -0.955, 39.726]], "species": ["Pt", "Pt", "Pt", "Pt", "Pt", "Pt", "Co", "Co", "Co", "Co", "Co", "Co", "Si", "Si", "Si", "Si", "Si", "C", "C", "C", "C", "C", "Si", "Si", "Si", "Si", "Si", "C", "C", "C", "C", "C", "Si", "Si", "Si", "Si", "Si", "C", "C", "C", "C", "C", "Si", "Si", "Si", "Si", "Si", "C", "C", "C", "C", "C", "Si", "Si", "Si", "Si", "Si", "C", "C", "C", "C", "C", "Si", "Si", "Si", "Si", "Si", "C", "C", "C", "C", "C", "Si", "Si", "Si", "Si", "Si", "C", "C", "C", "C", "C", "Si", "Si", "Si", "Si", "Si", "C", "C", "C", "C", "C", "Si", "Si", "Si", "Si", "Si", "C", "C", "C", "C", "C", "Si", "Si", "Si", "Si", "Si", "Pt", "Pt", "Pt", "Pt", "Pt", "Si", "Co", "Co", "Co", "Co", "Co", "Co", "Pt", "Pt", "Pt", "Pt", "Pt", "Pt", "Co", "Co", "Co", "Co", "Co", "Co", "Pt", "Pt", "Pt", "Pt", "Pt", "Pt", "Co", "Co", "Co", "Co", "Co", "Co"], "cartesian_positions_angstrom": [[-0.002, 0.015, -15.63], [-5.121, 2.678, -15.534], [-2.572, 0.019, -15.533], [-2.57, 2.681, -15.497], [-5.123, 0.014, -15.493], [-0.003, 2.677, -15.525], [-6.432, 1.434, -13.667], [-1.255, 4.102, -13.667], [-6.447, -1.411, -13.65], [-1.249, 1.255, -13.65], [-3.838, 1.356, -13.524], [-3.852, -1.309, -13.534], [-7.69, 2.642, -12.253], [-5.545, 0.023, -12.28], [-2.145, 2.693, -12.28], [-2.71, 0.015, -12.228], [-4.982, 2.685, -12.228], [-6.072, 0.008, -10.423], [-1.618, 2.672, -10.423], [-7.69, 2.64, -10.379], [-4.669, 2.666, -10.357], [-3.022, 0.001, -10.356], [-7.69, -0.877, -9.866], [-3.105, 1.77, -9.74], [-4.585, -0.893, -9.739], [-6.159, 1.762, -9.732], [-1.531, 4.426, -9.732], [-7.69, -0.876, -7.934], [-3.088, 1.776, -7.862], [-4.602, -0.888, -7.861], [-6.159, 1.766, -7.858], [-1.532, 4.43, -7.857], [-1.532, 0.891, -7.258], [-6.159, -1.773, -7.258], [-7.69, 0.878, -7.236], [-4.617, 0.886, -7.225], [-3.073, 3.55, -7.225], [-1.534, 0.889, -5.359], [-6.156, -1.775, -5.359], [-7.69, 0.881, -5.347], [-3.076, 3.551, -5.341], [-4.614, 0.887, -5.341], [-7.69, -0.89, -4.721], [-4.617, -0.889, -4.72], [-6.154, 1.776, -4.723], [-1.536, 4.439, -4.723], [-3.073, 1.775, -4.72], [-7.69, -0.888, -2.836], [-4.614, -0.888, -2.836], [-6.152, 1.776, -2.836], [-1.538, 4.44, -2.836], [-3.076, 1.776, -2.836], [-6.152, 0.0, -2.205], [-3.076, 0.0, -2.205], [-4.614, 2.664, -2.205], [0.0, 0.0, -2.205], [-1.538, 2.664, -2.205], [-6.152, 0.0, -0.312], [-3.076, 0.0, -0.312], [-4.614, 2.664, -0.312], [0.0, 0.0, -0.312], [-1.538, 2.664, -0.312], [-7.69, -0.888, 0.312], [-4.614, -0.888, 0.312], [-6.152, 1.776, 0.312], [-1.538, 4.44, 0.312], [-3.076, 1.776, 0.312], [-7.69, -0.888, 2.199], [-4.614, -0.888, 2.199], [-6.152, 1.776, 2.199], [-1.538, 4.44, 2.199], [-3.076, 1.776, 2.199], [-1.538, 0.888, 2.83], [-6.152, -1.776, 2.83], [-7.69, 0.888, 2.83], [-3.076, 3.552, 2.83], [-4.614, 0.888, 2.83], [-1.539, 0.894, 4.717], [-6.151, -1.773, 4.716], [-7.688, 0.893, 4.717], [-3.076, 3.555, 4.716], [-4.614, 0.89, 4.722], [-7.688, -0.883, 5.338], [-4.614, -0.888, 5.345], [-6.151, 1.782, 5.346], [-1.538, 4.445, 5.338], [-3.077, 1.782, 5.346], [-1.54, 4.449, 7.216], [-7.686, -0.878, 7.216], [-4.613, -0.888, 7.229], [-3.075, 1.788, 7.232], [-6.152, 1.788, 7.232], [-1.528, 2.677, 7.848], [-0.008, 0.014, 7.849], [-6.148, 0.008, 7.852], [-3.078, 0.008, 7.851], [-4.613, 2.667, 7.882], [-1.514, 2.686, 9.737], [-0.024, 0.023, 9.736], [-6.144, 0.012, 9.734], [-3.083, 0.01, 9.732], [-4.614, 2.659, 9.806], [-3.032, 1.774, 10.378], [-6.198, 1.776, 10.385], [-7.672, -0.873, 10.402], [-1.554, 4.454, 10.4], [-4.613, -0.869, 10.405], [-2.297, 1.729, 12.656], [-6.897, 1.782, 12.676], [-7.256, -0.894, 12.731], [-1.962, 4.387, 12.728], [-4.614, -0.951, 12.772], [-4.6, 1.533, 13.002], [-0.754, 0.421, 14.592], [-0.781, 3.086, 14.605], [-5.87, 3.089, 14.692], [-3.355, 3.063, 14.671], [-3.328, 0.355, 14.709], [-5.878, 0.358, 14.714], [-2.038, 1.731, 16.524], [-4.606, 1.703, 16.591], [-7.18, 1.738, 16.515], [-2.044, 4.391, 16.572], [-4.609, -0.967, 16.604], [-7.178, -0.929, 16.57], [-3.303, 3.04, 18.483], [-5.908, 3.035, 18.472], [-0.772, 0.394, 18.468], [-3.307, 0.387, 18.479], [-5.908, 0.402, 18.474], [-0.769, 3.078, 18.472], [-2.045, 1.723, 20.386], [-4.612, 1.718, 20.365], [-7.175, 1.728, 20.387], [-2.046, 4.387, 20.412], [-4.608, -0.945, 20.374], [-7.17, -0.936, 20.365], [-3.358, 3.027, 22.297], [-5.888, 3.058, 22.292], [-0.734, 0.428, 22.299], [-3.356, 0.422, 22.295], [-5.891, 0.392, 22.294], [-0.739, 3.02, 22.296]]}}, {"contact_face": "(001)", "contact_strains_percent": [3.3, -5.0], "area_angstrom2": 49.2, "formula": "C54Co28Pt27Si62", "electron_barrier_eV": 1.86, "hole_barrier_eV": 1.28, "interface_energy_J_per_m2": 0.85, "rough_electron_barrier_at_the_opposite_face_eV": 0.93, "k_mesh": [4, 4, 1], "largest_force_eV_per_angstrom": 0.089, "relaxation_settled": true, "thickest_mixed_layer_angstrom": 0.3, "contact_atoms": 55, "contact_atoms_over_3.6_angstrom_from_the_semiconductors": 32, "structure_from_the_learned_potential": {"lattice_angstrom": [[-3.076, -5.327, 0.0], [6.152, -5.327, 0.0], [4.005, 0.119, 39.231]], "species": ["Pt", "Pt", "Pt", "Pt", "Pt", "Pt", "Pt", "Co", "Co", "Co", "Co", "Co", "Co", "Co", "Si", "Si", "Si", "Si", "Si", "Si", "Si", "C", "C", "C", "C", "C", "C", "Si", "Si", "Si", "Si", "Si", "Si", "C", "C", "C", "C", "C", "C", "Si", "Si", "Si", "Si", "Si", "Si", "C", "C", "C", "C", "C", "C", "Si", "Si", "Si", "Si", "Si", "Si", "C", "C", "C", "C", "C", "C", "Si", "Si", "Si", "Si", "Si", "Si", "C", "C", "C", "C", "C", "C", "Si", "Si", "Si", "Si", "Si", "Si", "C", "C", "C", "C", "C", "C", "Si", "Si", "Si", "Si", "Si", "Si", "C", "C", "C", "C", "C", "C", "Si", "Si", "Si", "Si", "Si", "Si", "C", "C", "C", "C", "C", "C", "Si", "Si", "Si", "Si", "Si", "Si", "C", "C", "C", "C", "C", "C", "Si", "Si", "Si", "Si", "Si", "Si", "Pt", "Pt", "Pt", "Pt", "Pt", "Pt", "Si", "Co", "Co", "Co", "Co", "Co", "Co", "Co", "Pt", "Pt", "Pt", "Pt", "Pt", "Pt", "Pt", "Co", "Co", "Co", "Co", "Co", "Co", "Co", "Pt", "Pt", "Pt", "Pt", "Pt", "Pt", "Pt", "Co", "Co", "Co", "Co", "Co", "Co", "Co"], "cartesian_positions_angstrom": [[2.27, -9.163, -15.792], [-0.296, -4.598, -15.723], [3.144, -5.372, -15.628], [1.841, -3.063, -15.593], [4.493, -7.674, -15.566], [0.952, -6.883, -15.602], [0.566, -0.747, -15.501], [0.149, -2.489, -13.646], [4.768, -5.923, -13.646], [2.69, -7.065, -13.648], [3.443, -3.625, -13.647], [1.331, -4.878, -13.61], [-1.503, -4.332, -13.592], [-0.678, -6.682, -13.485], [2.542, -9.236, -13.475], [0.4, -0.527, -12.362], [4.49, -7.825, -12.351], [3.093, -5.353, -12.269], [1.136, -7.502, -12.235], [1.687, -3.034, -12.24], [-0.128, -5.125, -12.095], [0.05, -0.076, -10.475], [4.587, -7.974, -10.449], [1.486, -7.933, -10.41], [3.095, -5.324, -10.384], [1.55, -2.726, -10.367], [-0.015, -5.297, -10.277], [3.06, -8.899, -9.876], [4.636, -6.223, -9.79], [-1.533, -6.255, -9.732], [3.086, -3.558, -9.727], [-0.027, -3.52, -9.729], [1.55, -6.188, -9.715], [3.066, -8.891, -7.947], [4.622, -6.219, -7.897], [-1.538, -6.232, -7.861], [3.08, -3.555, -7.858], [-0.013, -3.538, -7.858], [1.543, -6.208, -7.854], [3.084, -7.115, -7.262], [-1.551, -4.442, -7.254], [4.62, -4.446, -7.252], [1.535, -4.432, -7.224], [-0.005, -1.772, -7.224], [0.005, -7.106, -7.223], [1.536, -4.437, -5.343], [-0.001, -1.775, -5.343], [4.617, -4.442, -5.358], [0.001, -7.103, -5.342], [-1.543, -4.44, -5.36], [3.08, -7.11, -5.364], [3.078, -3.553, -4.721], [-1.54, -6.214, -4.721], [3.076, -8.881, -4.724], [1.542, -6.218, -4.724], [-0.004, -3.552, -4.721], [4.613, -6.217, -4.723], [3.076, -3.552, -2.836], [-1.538, -6.215, -2.836], [3.076, -8.879, -2.836], [1.538, -6.215, -2.836], [0.0, -3.552, -2.836], [4.614, -6.215, -2.836], [1.538, -7.991, -2.205], [0.0, -5.327, -2.205], [4.614, -7.991, -2.205], [3.076, -5.327, -2.205], [1.538, -2.664, -2.205], [0.0, 0.0, -2.205], [1.538, -7.991, -0.312], [0.0, -5.327, -0.312], [4.614, -7.991, -0.312], [3.076, -5.327, -0.312], [1.538, -2.664, -0.312], [0.0, 0.0, -0.312], [3.076, -3.552, 0.312], [-1.538, -6.215, 0.312], [3.076, -8.879, 0.312], [1.538, -6.215, 0.312], [0.0, -3.552, 0.312], [4.614, -6.215, 0.312], [3.076, -3.552, 2.199], [-1.538, -6.215, 2.199], [3.076, -8.879, 2.199], [1.538, -6.215, 2.199], [0.0, -3.552, 2.199], [4.614, -6.215, 2.199], [1.538, -4.44, 2.83], [0.0, -1.776, 2.83], [4.614, -4.44, 2.83], [0.0, -7.103, 2.83], [-1.538, -4.44, 2.83], [3.076, -7.103, 2.83], [1.538, -4.438, 4.724], [0.002, -1.774, 4.724], [4.613, -4.437, 4.725], [-0.002, -7.103, 4.725], [-1.534, -4.438, 4.728], [3.076, -7.102, 4.721], [3.074, -3.55, 5.354], [-1.538, -6.216, 5.356], [3.077, -8.877, 5.348], [1.538, -6.215, 5.346], [0.005, -3.548, 5.356], [4.614, -6.215, 5.347], [1.535, -6.216, 7.228], [4.614, -6.218, 7.231], [3.076, -8.874, 7.232], [3.072, -3.552, 7.245], [0.012, -3.545, 7.247], [-1.54, -6.213, 7.248], [3.076, -5.336, 7.859], [1.537, -7.99, 7.866], [0.002, -5.324, 7.866], [6.143, -5.319, 7.867], [-1.535, -2.666, 7.87], [1.546, -2.655, 7.903], [3.079, -5.358, 9.747], [0.002, -5.315, 9.753], [1.533, -7.984, 9.757], [6.126, -5.301, 9.76], [-1.525, -2.676, 9.762], [1.564, -2.641, 9.841], [-1.552, -6.144, 10.416], [3.119, -3.598, 10.415], [1.529, -6.211, 10.41], [4.623, -6.235, 10.43], [3.073, -8.849, 10.431], [0.01, -3.554, 10.435], [-1.908, -5.434, 12.667], [3.507, -4.293, 12.669], [2.828, -8.375, 12.729], [4.917, -6.678, 12.731], [1.407, -6.069, 12.748], [0.176, -3.67, 12.772], [2.348, -2.196, 13.117], [5.414, -4.858, 14.537], [0.591, -1.844, 14.578], [1.015, -7.875, 14.59], [3.202, -6.337, 14.573], [-1.608, -3.372, 14.577], [-0.269, -5.62, 14.64], [1.874, -4.104, 14.638], [1.466, -6.017, 16.413], [2.798, -8.296, 16.39], [-2.06, -5.243, 16.386], [2.334, -2.195, 16.421], [3.661, -4.473, 16.389], [4.958, -6.747, 16.382], [0.133, -3.702, 16.412], [1.024, -7.916, 18.194], [5.421, -4.863, 18.191], [0.566, -1.808, 18.201], [1.9, -4.107, 18.199], [3.223, -6.387, 18.204], [-1.614, -3.325, 18.205], [-0.301, -5.608, 18.196], [1.455, -6.003, 19.999], [2.77, -8.282, 19.994], [-2.042, -5.238, 19.999], [2.339, -2.2, 19.999], [3.658, -4.482, 20.001], [4.975, -6.757, 20.018], [0.14, -3.715, 20.022], [1.024, -7.882, 21.818], [5.453, -4.843, 21.782], [0.604, -1.773, 21.805], [1.928, -4.123, 21.788], [3.186, -6.398, 21.828], [-1.685, -3.321, 21.79], [-0.288, -5.689, 21.825]]}, "structure_relaxed_in_r2scan": {"lattice_angstrom": [[-3.076, -5.327, 0.0], [6.152, -5.327, 0.0], [4.028, 0.029, 39.775]], "species": ["Pt", "Pt", "Pt", "Pt", "Pt", "Pt", "Pt", "Co", "Co", "Co", "Co", "Co", "Co", "Co", "Si", "Si", "Si", "Si", "Si", "Si", "Si", "C", "C", "C", "C", "C", "C", "Si", "Si", "Si", "Si", "Si", "Si", "C", "C", "C", "C", "C", "C", "Si", "Si", "Si", "Si", "Si", "Si", "C", "C", "C", "C", "C", "C", "Si", "Si", "Si", "Si", "Si", "Si", "C", "C", "C", "C", "C", "C", "Si", "Si", "Si", "Si", "Si", "Si", "C", "C", "C", "C", "C", "C", "Si", "Si", "Si", "Si", "Si", "Si", "C", "C", "C", "C", "C", "C", "Si", "Si", "Si", "Si", "Si", "Si", "C", "C", "C", "C", "C", "C", "Si", "Si", "Si", "Si", "Si", "Si", "C", "C", "C", "C", "C", "C", "Si", "Si", "Si", "Si", "Si", "Si", "C", "C", "C", "C", "C", "C", "Si", "Si", "Si", "Si", "Si", "Si", "Pt", "Pt", "Pt", "Pt", "Pt", "Pt", "Si", "Co", "Co", "Co", "Co", "Co", "Co", "Co", "Pt", "Pt", "Pt", "Pt", "Pt", "Pt", "Pt", "Co", "Co", "Co", "Co", "Co", "Co", "Co", "Pt", "Pt", "Pt", "Pt", "Pt", "Pt", "Pt", "Co", "Co", "Co", "Co", "Co", "Co", "Co"], "cartesian_positions_angstrom": [[2.241, -9.078, -15.859], [-0.311, -4.51, -15.793], [3.125, -5.303, -15.661], [1.84, -2.983, -15.617], [4.485, -7.575, -15.596], [0.938, -6.795, -15.635], [0.558, -0.653, -15.499], [0.139, -2.429, -13.702], [4.744, -5.88, -13.675], [2.668, -7.016, -13.689], [3.467, -3.616, -13.677], [1.322, -4.805, -13.69], [-1.409, -4.318, -13.583], [-0.705, -6.686, -13.531], [2.616, -9.205, -13.571], [0.394, -0.458, -12.37], [4.473, -7.802, -12.376], [3.061, -5.321, -12.278], [1.15, -7.532, -12.23], [1.685, -3.014, -12.255], [-0.057, -5.211, -12.098], [0.055, -0.065, -10.471], [4.589, -7.965, -10.466], [1.492, -7.94, -10.401], [3.094, -5.319, -10.39], [1.55, -2.723, -10.377], [-0.005, -5.301, -10.276], [3.066, -8.891, -9.874], [4.637, -6.217, -9.803], [-1.532, -6.251, -9.738], [3.083, -3.556, -9.732], [-0.028, -3.519, -9.747], [1.556, -6.192, -9.713], [3.07, -8.892, -7.942], [4.623, -6.214, -7.902], [-1.537, -6.233, -7.862], [3.079, -3.555, -7.859], [-0.013, -3.536, -7.867], [1.546, -6.208, -7.85], [3.086, -7.113, -7.263], [-1.548, -4.44, -7.257], [4.619, -4.443, -7.255], [1.533, -4.43, -7.23], [-0.007, -1.771, -7.23], [0.005, -7.105, -7.228], [1.533, -4.436, -5.344], [-0.003, -1.773, -5.344], [4.616, -4.44, -5.358], [-0.0, -7.102, -5.344], [-1.544, -4.439, -5.359], [3.079, -7.108, -5.364], [3.077, -3.552, -4.721], [-1.54, -6.214, -4.72], [3.075, -8.88, -4.723], [1.541, -6.217, -4.723], [-0.005, -3.55, -4.721], [4.613, -6.216, -4.722], [3.076, -3.552, -2.836], [-1.538, -6.215, -2.836], [3.076, -8.879, -2.836], [1.538, -6.215, -2.836], [0.0, -3.552, -2.836], [4.614, -6.215, -2.836], [1.538, -7.991, -2.205], [0.0, -5.327, -2.205], [4.614, -7.991, -2.205], [3.076, -5.327, -2.205], [1.538, -2.664, -2.205], [0.0, 0.0, -2.205], [1.538, -7.991, -0.312], [0.0, -5.327, -0.312], [4.614, -7.991, -0.312], [3.076, -5.327, -0.312], [1.538, -2.664, -0.312], [0.0, 0.0, -0.312], [3.076, -3.552, 0.312], [-1.538, -6.215, 0.312], [3.076, -8.879, 0.312], [1.538, -6.215, 0.312], [0.0, -3.552, 0.312], [4.614, -6.215, 0.312], [3.076, -3.552, 2.199], [-1.538, -6.215, 2.199], [3.076, -8.879, 2.199], [1.538, -6.215, 2.199], [0.0, -3.552, 2.199], [4.614, -6.215, 2.199], [1.538, -4.44, 2.83], [0.0, -1.776, 2.83], [4.614, -4.44, 2.83], [0.0, -7.103, 2.83], [-1.538, -4.44, 2.83], [3.076, -7.103, 2.83], [1.535, -4.437, 4.721], [-0.001, -1.773, 4.721], [4.611, -4.437, 4.723], [-0.004, -7.103, 4.722], [-1.537, -4.438, 4.726], [3.074, -7.102, 4.718], [3.072, -3.551, 5.36], [-1.539, -6.215, 5.361], [3.076, -8.877, 5.356], [1.536, -6.215, 5.351], [0.003, -3.546, 5.362], [4.612, -6.216, 5.354], [1.534, -6.216, 7.232], [4.613, -6.22, 7.238], [3.076, -8.875, 7.239], [3.072, -3.554, 7.25], [0.007, -3.544, 7.252], [-1.54, -6.212, 7.251], [3.074, -5.34, 7.874], [1.538, -7.99, 7.876], [0.003, -5.322, 7.88], [6.142, -5.321, 7.878], [-1.536, -2.667, 7.891], [1.544, -2.656, 7.91], [3.074, -5.365, 9.766], [0.006, -5.317, 9.766], [1.534, -7.992, 9.764], [6.125, -5.309, 9.77], [-1.529, -2.679, 9.788], [1.56, -2.645, 9.836], [-1.55, -6.153, 10.421], [3.11, -3.594, 10.415], [1.526, -6.224, 10.426], [4.62, -6.231, 10.452], [3.07, -8.863, 10.454], [0.009, -3.552, 10.458], [-1.863, -5.426, 12.691], [3.494, -4.28, 12.683], [2.831, -8.37, 12.763], [4.944, -6.663, 12.763], [1.373, -6.095, 12.781], [0.25, -3.622, 12.81], [2.367, -2.183, 12.967], [5.426, -4.863, 14.589], [0.624, -1.816, 14.683], [0.982, -7.895, 14.687], [3.185, -6.361, 14.628], [-1.581, -3.357, 14.632], [-0.266, -5.583, 14.752], [1.896, -4.143, 14.744], [1.474, -6.005, 16.584], [2.794, -8.285, 16.511], [-2.068, -5.244, 16.533], [2.34, -2.199, 16.585], [3.681, -4.483, 16.535], [4.971, -6.767, 16.505], [0.139, -3.719, 16.569], [1.04, -7.918, 18.44], [5.426, -4.857, 18.432], [0.572, -1.806, 18.456], [1.911, -4.098, 18.456], [3.243, -6.396, 18.432], [-1.618, -3.325, 18.435], [-0.302, -5.607, 18.452], [1.463, -5.999, 20.333], [2.777, -8.28, 20.314], [-2.039, -5.24, 20.326], [2.351, -2.202, 20.326], [3.67, -4.488, 20.316], [4.98, -6.765, 20.341], [0.145, -3.716, 20.349], [1.037, -7.9, 22.249], [5.474, -4.873, 22.198], [0.605, -1.791, 22.218], [1.946, -4.103, 22.198], [3.175, -6.386, 22.254], [-1.7, -3.305, 22.204], [-0.282, -5.676, 22.258]]}}, {"contact_face": "(001)", "contact_strains_percent": [0.6, -0.4], "area_angstrom2": 57.4, "formula": "C63Co32Pt31Si72", "electron_barrier_eV": 1.77, "hole_barrier_eV": 1.37, "interface_energy_J_per_m2": 0.81, "rough_electron_barrier_at_the_opposite_face_eV": 1.07, "k_mesh": [6, 4, 1], "largest_force_eV_per_angstrom": 0.066, "relaxation_settled": true, "thickest_mixed_layer_angstrom": 0.4, "contact_atoms": 63, "contact_atoms_over_3.6_angstrom_from_the_semiconductors": 35, "structure_from_the_learned_potential": {"lattice_angstrom": [[0.0, 5.327, 0.0], [-10.765, -2.664, 0.0], [-2.678, -0.939, 38.906]], "species": ["Pt", "Pt", "Pt", "Pt", "Pt", "Pt", "Pt", "Pt", "Co", "Co", "Co", "Co", "Co", "Co", "Co", "Co", "Si", "Si", "Si", "Si", "Si", "Si", "Si", "Si", "C", "C", "C", "C", "C", "C", "C", "Si", "Si", "Si", "Si", "Si", "Si", "Si", "C", "C", "C", "C", "C", "C", "C", "Si", "Si", "Si", "Si", "Si", "Si", "Si", "C", "C", "C", "C", "C", "C", "C", "Si", "Si", "Si", "Si", "Si", "Si", "Si", "C", "C", "C", "C", "C", "C", "C", "Si", "Si", "Si", "Si", "Si", "Si", "Si", "C", "C", "C", "C", "C", "C", "C", "Si", "Si", "Si", "Si", "Si", "Si", "Si", "C", "C", "C", "C", "C", "C", "C", "Si", "Si", "Si", "Si", "Si", "Si", "Si", "C", "C", "C", "C", "C", "C", "C", "Si", "Si", "Si", "Si", "Si", "Si", "Si", "C", "C", "C", "C", "C", "C", "C", "Si", "Si", "Si", "Si", "Si", "Si", "Si", "C", "C", "C", "C", "C", "C", "C", "Si", "Si", "Si", "Si", "Si", "Si", "Si", "Pt", "Pt", "Pt", "Pt", "Pt", "Pt", "Pt", "Si", "Co", "Co", "Co", "Co", "Co", "Co", "Co", "Co", "Pt", "Pt", "Pt", "Pt", "Pt", "Pt", "Pt", "Pt", "Co", "Co", "Co", "Co", "Co", "Co", "Co", "Co", "Pt", "Pt", "Pt", "Pt", "Pt", "Pt", "Pt", "Pt", "Co", "Co", "Co", "Co", "Co", "Co", "Co", "Co"], "cartesian_positions_angstrom": [[-4.97, 2.681, -15.561], [-10.418, 2.68, -15.548], [-7.695, 0.016, -15.575], [-7.695, 2.681, -15.545], [-10.412, 0.014, -15.491], [-4.974, 0.015, -15.505], [-2.305, 0.015, -15.452], [-2.314, 2.679, -15.45], [-6.186, 1.485, -13.644], [-9.196, 1.486, -13.636], [-9.192, -1.467, -13.619], [-6.193, -1.468, -13.625], [-0.975, 4.016, -13.496], [-3.643, 1.352, -13.498], [-3.637, 4.005, -13.494], [-0.982, 1.34, -13.491], [-7.69, 0.016, -13.149], [-7.69, 2.653, -12.37], [-5.308, 0.023, -12.287], [-10.073, 0.024, -12.281], [-2.494, 0.026, -12.223], [-2.123, 2.689, -12.22], [-4.834, 2.682, -12.216], [-10.548, 2.682, -12.213], [-7.691, 2.64, -10.462], [-6.041, 0.008, -10.454], [-9.341, 0.008, -10.452], [-1.635, 2.672, -10.354], [-2.982, 0.008, -10.355], [-4.646, 2.664, -10.35], [-10.737, 2.665, -10.348], [-7.691, -0.88, -9.908], [-6.16, 1.763, -9.771], [-9.222, 1.763, -9.769], [-4.558, -0.89, -9.741], [-0.059, 1.775, -9.739], [-3.107, 1.763, -9.706], [-1.51, 4.427, -9.706], [-7.69, -0.88, -7.968], [-9.218, 1.769, -7.886], [-6.162, 1.768, -7.887], [-4.597, -0.887, -7.866], [-0.018, 1.777, -7.865], [-3.092, 1.772, -7.839], [-1.525, 4.436, -7.839], [-9.222, -1.773, -7.274], [-6.158, 3.554, -7.274], [-7.689, 0.877, -7.259], [-4.626, 0.886, -7.225], [-10.754, 0.886, -7.225], [-3.07, 3.549, -7.216], [-1.545, 0.886, -7.216], [-1.537, 0.888, -5.336], [-9.222, -1.775, -5.371], [-10.76, 0.888, -5.342], [-6.157, 3.553, -5.371], [-7.69, 0.88, -5.362], [-3.076, 3.552, -5.336], [-4.619, 0.888, -5.342], [-10.76, -0.889, -4.723], [-7.69, -0.89, -4.728], [-9.222, 1.777, -4.728], [-4.62, -0.889, -4.723], [-6.157, 1.777, -4.728], [-1.536, 4.438, -4.717], [-3.078, 1.774, -4.717], [-10.765, -0.888, -2.836], [-7.69, -0.888, -2.836], [-9.227, 1.776, -2.836], [-4.614, -0.888, -2.836], [-6.152, 1.776, -2.836], [-1.538, 4.44, -2.836], [-3.076, 1.776, -2.836], [-9.227, 0.0, -2.205], [-6.152, 0.0, -2.205], [-7.69, 2.664, -2.205], [-3.076, 0.0, -2.205], [-4.614, 2.664, -2.205], [0.0, 0.0, -2.205], [-1.538, 2.664, -2.205], [-9.227, 0.0, -0.312], [-6.152, 0.0, -0.312], [-7.69, 2.664, -0.312], [-3.076, 0.0, -0.312], [-4.614, 2.664, -0.312], [0.0, 0.0, -0.312], [-1.538, 2.664, -0.312], [-10.765, -0.888, 0.312], [-7.69, -0.888, 0.312], [-9.227, 1.776, 0.312], [-4.614, -0.888, 0.312], [-6.152, 1.776, 0.312], [-1.538, 4.44, 0.312], [-3.076, 1.776, 0.312], [-10.765, -0.888, 2.199], [-7.69, -0.888, 2.199], [-9.227, 1.776, 2.199], [-4.614, -0.888, 2.199], [-6.152, 1.776, 2.199], [-1.538, 4.44, 2.199], [-3.076, 1.776, 2.199], [-1.538, 0.888, 2.83], [-9.227, -1.776, 2.83], [-10.765, 0.888, 2.83], [-6.152, 3.552, 2.83], [-7.69, 0.888, 2.83], [-3.076, 3.552, 2.83], [-4.614, 0.888, 2.83], [-1.537, 0.889, 4.722], [-9.226, -1.776, 4.724], [-10.763, 0.891, 4.725], [-6.152, 3.552, 4.724], [-7.688, 0.887, 4.729], [-3.075, 3.553, 4.722], [-4.614, 0.891, 4.725], [-10.765, -0.886, 5.348], [-7.689, -0.892, 5.354], [-9.225, 1.778, 5.354], [-4.613, -0.886, 5.347], [-6.152, 1.778, 5.355], [-1.539, 4.441, 5.348], [-3.074, 1.777, 5.348], [-10.765, -0.885, 7.232], [-4.612, -0.885, 7.232], [-1.544, 4.442, 7.233], [-3.069, 1.779, 7.233], [-7.689, -0.897, 7.245], [-9.227, 1.779, 7.246], [-6.151, 1.78, 7.246], [-4.602, 2.667, 7.862], [-0.011, 5.33, 7.862], [-6.152, -0.001, 7.865], [-9.226, -0.001, 7.864], [-3.079, 0.006, 7.872], [-1.534, 2.67, 7.871], [-7.689, 2.656, 7.9], [-6.157, -0.003, 9.75], [-9.222, -0.004, 9.75], [-4.577, 2.67, 9.752], [-0.037, 0.006, 9.753], [-3.095, 0.008, 9.771], [-1.52, 2.672, 9.77], [-7.69, 2.637, 9.838], [-6.086, 1.76, 10.412], [-9.291, 1.76, 10.414], [-4.629, -0.887, 10.409], [-10.749, -0.887, 10.408], [-7.689, -0.883, 10.429], [-1.57, 4.438, 10.442], [-3.043, 1.774, 10.442], [-5.261, 1.744, 12.654], [-10.098, 1.744, 12.659], [-10.391, -0.917, 12.717], [-2.402, 1.745, 12.731], [-4.974, -0.918, 12.721], [-2.186, 4.409, 12.738], [-7.685, -0.873, 12.768], [-7.68, 1.708, 13.118], [-0.873, 0.396, 14.501], [-3.713, 3.06, 14.494], [-3.713, 0.419, 14.496], [-0.873, 3.083, 14.504], [-8.979, 3.079, 14.573], [-6.394, 3.078, 14.57], [-6.375, 0.404, 14.596], [-9.0, 0.401, 14.601], [-10.368, 1.742, 16.338], [-2.278, 4.404, 16.24], [-4.954, -0.926, 16.33], [-7.683, -0.924, 16.354], [-10.407, -0.925, 16.35], [-2.315, 1.741, 16.24], [-4.996, 1.741, 16.317], [-7.684, 1.742, 16.381], [-0.981, 0.407, 18.081], [-3.616, 0.413, 18.064], [-6.32, 0.402, 18.097], [-9.038, 0.402, 18.115], [-0.981, 3.076, 18.081], [-3.616, 3.069, 18.065], [-6.319, 3.08, 18.096], [-9.04, 3.08, 18.114], [-10.379, 1.742, 19.885], [-2.303, 4.406, 19.861], [-4.971, -0.922, 19.843], [-7.667, -0.922, 19.872], [-10.383, -0.921, 19.882], [-2.313, 1.742, 19.858], [-4.985, 1.741, 19.849], [-7.669, 1.742, 19.877], [-0.999, 0.409, 21.63], [-3.677, 0.419, 21.649], [-6.281, 0.398, 21.646], [-8.997, 0.409, 21.627], [-0.999, 3.072, 21.631], [-3.677, 3.061, 21.649], [-6.281, 3.082, 21.646], [-8.998, 3.072, 21.627]]}, "structure_relaxed_in_r2scan": {"lattice_angstrom": [[0.0, 5.327, 0.0], [-10.765, -2.664, 0.0], [-2.683, -0.962, 39.318]], "species": ["Pt", "Pt", "Pt", "Pt", "Pt", "Pt", "Pt", "Pt", "Co", "Co", "Co", "Co", "Co", "Co", "Co", "Co", "Si", "Si", "Si", "Si", "Si", "Si", "Si", "Si", "C", "C", "C", "C", "C", "C", "C", "Si", "Si", "Si", "Si", "Si", "Si", "Si", "C", "C", "C", "C", "C", "C", "C", "Si", "Si", "Si", "Si", "Si", "Si", "Si", "C", "C", "C", "C", "C", "C", "C", "Si", "Si", "Si", "Si", "Si", "Si", "Si", "C", "C", "C", "C", "C", "C", "C", "Si", "Si", "Si", "Si", "Si", "Si", "Si", "C", "C", "C", "C", "C", "C", "C", "Si", "Si", "Si", "Si", "Si", "Si", "Si", "C", "C", "C", "C", "C", "C", "C", "Si", "Si", "Si", "Si", "Si", "Si", "Si", "C", "C", "C", "C", "C", "C", "C", "Si", "Si", "Si", "Si", "Si", "Si", "Si", "C", "C", "C", "C", "C", "C", "C", "Si", "Si", "Si", "Si", "Si", "Si", "Si", "C", "C", "C", "C", "C", "C", "C", "Si", "Si", "Si", "Si", "Si", "Si", "Si", "Pt", "Pt", "Pt", "Pt", "Pt", "Pt", "Pt", "Si", "Co", "Co", "Co", "Co", "Co", "Co", "Co", "Co", "Pt", "Pt", "Pt", "Pt", "Pt", "Pt", "Pt", "Pt", "Co", "Co", "Co", "Co", "Co", "Co", "Co", "Co", "Pt", "Pt", "Pt", "Pt", "Pt", "Pt", "Pt", "Pt", "Co", "Co", "Co", "Co", "Co", "Co", "Co", "Co"], "cartesian_positions_angstrom": [[-4.968, 2.693, -15.563], [-10.412, 2.691, -15.561], [-7.691, 0.024, -15.551], [-7.69, 2.688, -15.548], [-10.415, 0.026, -15.479], [-4.965, 0.028, -15.485], [-2.299, 0.029, -15.438], [-2.316, 2.693, -15.438], [-6.201, 1.502, -13.646], [-9.177, 1.502, -13.645], [-9.153, -1.46, -13.635], [-6.227, -1.461, -13.635], [-0.964, 4.035, -13.518], [-3.652, 1.372, -13.517], [-3.664, 4.021, -13.517], [-0.952, 1.356, -13.515], [-7.689, 0.035, -13.124], [-7.689, 2.647, -12.358], [-5.318, 0.026, -12.296], [-10.063, 0.026, -12.296], [-2.512, 0.033, -12.23], [-2.104, 2.696, -12.231], [-4.83, 2.692, -12.216], [-10.55, 2.69, -12.216], [-7.69, 2.635, -10.455], [-6.032, 0.009, -10.447], [-9.347, 0.008, -10.448], [-1.634, 2.676, -10.356], [-2.981, 0.012, -10.356], [-4.644, 2.668, -10.348], [-10.736, 2.668, -10.348], [-7.69, -0.885, -9.904], [-6.153, 1.765, -9.769], [-9.227, 1.764, -9.769], [-4.556, -0.889, -9.737], [-0.06, 1.774, -9.738], [-3.104, 1.766, -9.708], [-1.511, 4.43, -9.708], [-7.69, -0.878, -7.962], [-9.219, 1.768, -7.882], [-6.16, 1.768, -7.882], [-4.594, -0.888, -7.86], [-0.021, 1.775, -7.86], [-3.092, 1.769, -7.837], [-1.523, 4.433, -7.837], [-9.222, -1.774, -7.274], [-6.157, 3.553, -7.273], [-7.69, 0.88, -7.258], [-4.624, 0.885, -7.224], [-10.756, 0.885, -7.225], [-3.069, 3.546, -7.215], [-1.546, 0.883, -7.215], [-1.539, 0.887, -5.333], [-9.222, -1.775, -5.369], [-10.76, 0.886, -5.34], [-6.157, 3.552, -5.368], [-7.69, 0.88, -5.36], [-3.075, 3.55, -5.333], [-4.62, 0.886, -5.339], [-10.76, -0.89, -4.721], [-7.69, -0.89, -4.727], [-9.223, 1.776, -4.726], [-4.619, -0.89, -4.721], [-6.157, 1.776, -4.726], [-1.536, 4.437, -4.715], [-3.078, 1.774, -4.714], [-10.765, -0.888, -2.836], [-7.69, -0.888, -2.836], [-9.227, 1.776, -2.836], [-4.614, -0.888, -2.836], [-6.152, 1.776, -2.836], [-1.538, 4.44, -2.836], [-3.076, 1.776, -2.836], [-9.227, 0.0, -2.205], [-6.152, 0.0, -2.205], [-7.69, 2.664, -2.205], [-3.076, 0.0, -2.205], [-4.614, 2.664, -2.205], [0.0, 0.0, -2.205], [-1.538, 2.664, -2.205], [-9.227, 0.0, -0.312], [-6.152, 0.0, -0.312], [-7.69, 2.664, -0.312], [-3.076, 0.0, -0.312], [-4.614, 2.664, -0.312], [0.0, 0.0, -0.312], [-1.538, 2.664, -0.312], [-10.765, -0.888, 0.312], [-7.69, -0.888, 0.312], [-9.227, 1.776, 0.312], [-4.614, -0.888, 0.312], [-6.152, 1.776, 0.312], [-1.538, 4.44, 0.312], [-3.076, 1.776, 0.312], [-10.765, -0.888, 2.199], [-7.69, -0.888, 2.199], [-9.227, 1.776, 2.199], [-4.614, -0.888, 2.199], [-6.152, 1.776, 2.199], [-1.538, 4.44, 2.199], [-3.076, 1.776, 2.199], [-1.538, 0.888, 2.83], [-9.227, -1.776, 2.83], [-10.765, 0.888, 2.83], [-6.152, 3.552, 2.83], [-7.69, 0.888, 2.83], [-3.076, 3.552, 2.83], [-4.614, 0.888, 2.83], [-1.536, 0.892, 4.713], [-9.227, -1.774, 4.715], [-10.764, 0.893, 4.716], [-6.151, 3.554, 4.715], [-7.689, 0.889, 4.72], [-3.076, 3.555, 4.713], [-4.614, 0.893, 4.717], [-10.764, -0.884, 5.337], [-7.689, -0.89, 5.342], [-9.225, 1.781, 5.344], [-4.613, -0.884, 5.336], [-6.152, 1.781, 5.344], [-1.539, 4.444, 5.336], [-3.073, 1.78, 5.336], [-10.763, -0.88, 7.214], [-4.614, -0.881, 7.214], [-1.542, 4.447, 7.214], [-3.069, 1.783, 7.214], [-7.688, -0.893, 7.224], [-9.227, 1.784, 7.228], [-6.149, 1.784, 7.228], [-4.601, 2.672, 7.844], [-0.01, 5.336, 7.844], [-6.153, 0.003, 7.846], [-9.223, 0.003, 7.845], [-3.079, 0.01, 7.849], [-1.532, 2.674, 7.849], [-7.688, 2.662, 7.878], [-6.157, 0.003, 9.726], [-9.218, 0.003, 9.724], [-4.58, 2.679, 9.73], [-0.03, 0.016, 9.73], [-3.091, 0.015, 9.739], [-1.521, 2.68, 9.74], [-7.688, 2.651, 9.803], [-6.099, 1.768, 10.375], [-9.277, 1.767, 10.376], [-4.622, -0.879, 10.381], [-10.754, -0.877, 10.38], [-7.688, -0.876, 10.396], [-1.562, 4.446, 10.402], [-3.049, 1.78, 10.401], [-5.293, 1.717, 12.629], [-10.058, 1.735, 12.638], [-10.385, -0.934, 12.693], [-2.412, 1.723, 12.688], [-4.999, -0.95, 12.694], [-2.192, 4.386, 12.692], [-7.695, -0.934, 12.75], [-7.678, 1.631, 13.01], [-0.85, 0.357, 14.482], [-3.735, 3.021, 14.474], [-3.737, 0.438, 14.473], [-0.877, 3.113, 14.479], [-9.023, 3.099, 14.61], [-6.364, 3.08, 14.594], [-6.347, 0.364, 14.615], [-9.031, 0.358, 14.625], [-10.394, 1.73, 16.414], [-2.315, 4.404, 16.293], [-4.983, -0.939, 16.407], [-7.682, -0.945, 16.454], [-10.384, -0.935, 16.426], [-2.286, 1.741, 16.294], [-4.971, 1.73, 16.402], [-7.684, 1.719, 16.414], [-1.0, 0.393, 18.24], [-3.613, 0.396, 18.225], [-6.334, 0.411, 18.264], [-9.028, 0.42, 18.279], [-0.989, 3.075, 18.239], [-3.604, 3.069, 18.227], [-6.336, 3.035, 18.266], [-9.027, 3.03, 18.276], [-10.381, 1.727, 20.122], [-2.31, 4.394, 20.126], [-4.984, -0.936, 20.082], [-7.678, -0.936, 20.104], [-10.382, -0.937, 20.079], [-2.304, 1.73, 20.102], [-4.984, 1.728, 20.088], [-7.674, 1.727, 20.143], [-0.974, 0.413, 21.976], [-3.691, 0.423, 21.983], [-6.282, 0.371, 21.986], [-9.019, 0.378, 21.975], [-0.97, 3.041, 21.974], [-3.691, 3.033, 21.984], [-6.278, 3.088, 21.982], [-9.016, 3.08, 21.974]]}}], "notes_on_the_results": {"notes": ["the search could add or remove atoms at the chemical potentials given, as if from a reservoir, and the interface energy includes what that gained; had the two crystals been their only source, with pure elements left over, the same cells would give 1.21 J/m², or less if those elements reacted in turn", "the learned potential has this contact's own cell up to 4% from r²SCAN's, so its choice of cells is less sure", "the learned potential has no spin; in r²SCAN the moments were started parallel, and some may have turned over; no other start was tried, though another order may lie lower, and the real crystal may be antiferromagnetic or nonmagnetic"]}, "run_times": ["structure search with the learned potential PET-MAD, 7 runs (79 to 199 atoms): 487 to 1,041 s each on 16 vCPUs (AMD EPYC).", "r²SCAN relaxation in our DFT code, 4 runs (79 to 198 atoms): 1,107 to 4,516 s each on 16 vCPUs (Intel Xeon).", "r²SCAN single point in our DFT code (79 atoms): 1,737 s on 16 vCPUs (Intel Xeon).", "r²SCAN single point in our DFT code, 2 runs (143 to 171 atoms): 755 to 1,621 s each on 16 vCPUs (Intel Xeon).", "r²SCAN single point in our DFT code (198 atoms): 922 s on 60 vCPUs (Intel Xeon).", "r²SCAN relaxation of the bulk contact, strained and unstrained, in our DFT code, 4 runs (2 atoms): 58 to 210 s each on 4 vCPUs (AMD EPYC, Intel Xeon)."]}